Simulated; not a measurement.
{"formula": "Sr6Sc2Al4O15", "space_group": "C2", "property": "point defect", "of": {"defect": "N on O's site", "site": ["O", "4c", 0.2383, 0.3012, 0.2278]}, "method": {"name": "r²SCAN supercell at one k-point, searched from several starting structures in PBEsol, relaxed in VASP, given its energies by single points in our DFT code, corrected for its size, and set against HSE06's band edges", "program": "VASP 6.6.1 for the supercells' structures, with our DFT code for their energies, our DFT code for the band edges and the permittivity, and pydefect 0.10.1 for the correction", "known_error": "Twenty-four acceptors' levels were 0.26 eV from measured ones on average, and mostly too deep; formation energies were 0.5 eV off for Schottky and Frenkel pairs, nearly all in halides, and a like calculation of neutral oxygen vacancies was 0.8 eV off. All those tests but the oxygen vacancies' had VASP's energies for the supercells, and not our DFT code's. The cells weren't relaxed again in our DFT code, which would usually change the energies only slightly. A capture's relaxation and emission peak are more sensitive to that."}, "notes": ["Each charge's spin was chosen at a k-point that splits degenerate levels, and in PBEsol unless another came close there, so a higher one may be the true one. Only the nearest neighbours are listed, so longer bonds may be left out. HSE06 often makes so wide a gap too narrow, by a few tenths of an eV or, in the widest, by over 2 eV, so levels may lie further from one edge or both than is given, and one just inside the true gap may be missed. The edges' error also passes into the formation energies of charged states, and of those with a shallow or localised carrier.", "The remaining notes are on the crystal's structure and ground state.", "The gap in r²SCAN is typically 20 to 30% too narrow, by our tests."], "caution": "Some of these results are doubtful; see the notes after them.", "structure": {"cell": {"a": 17.215, "b": 5.626, "c": 7.559, "beta": 91.33}, "sites": [["Sr", "2a", 0, 0, 0], ["Sr", "2b", 0, 0.9401, 0.5], ["Sr", "4c", 0.1621, 0.5464, 0.9722], ["Sr", "4c", 0.1736, 0.5268, 0.4983], ["Sc", "4c", 0.1583, 0.0263, 0.2489], ["Al", "4c", 0.0153, 0.5007, 0.2283], ["Al", "4c", 0.1923, 0.0352, 0.7552], ["O", "2a", 0, 0.4846, 0], ["O", "4c", 0.0549, 0.2225, 0.2779], ["O", "4c", 0.0707, 0.6064, 0.6894], ["O", "4c", 0.0874, 0.7222, 0.2537], ["O", "4c", 0.1401, 0.03, 0.9535], ["O", "4c", 0.1616, 0.0296, 0.5303], ["O", "4c", 0.2383, 0.3012, 0.2278], ["O", "4c", 0.2472, 0.3006, 0.7664]], "relaxed_in": "r²SCAN", "starting_structure": "a guess, made by putting other elements into another crystal's structure, and relaxing or resizing it with learned potentials"}, "values": {"host_band_gap_eV": 5.78, "stable_charges": [1, 0, -1], "transition_levels": [{"charges": "+1/0", "above_valence_band_eV": null, "below_conduction_band_eV": null}, {"charges": "0/-1", "above_valence_band_eV": 2.41, "below_conduction_band_eV": 3.37}], "formation_energy_with_fermi_level_at_valence_band_top_eV": {"+1": null, "0": 2.23, "-1": 4.64}, "formation_energy_with_fermi_level_in_mid_gap_eV": 1.76, "growth_for_these_energies": {"favours_the_defect": "most", "chemical_potentials_from_elements_at_0_K_eV": {"N": -1.03, "O": -4.37}, "in_equilibrium_with": ["N₂ gas at 1000 K and 1 bar", "solid Sr₂ScAlO₅ (structure by analogy)", "solid AlN from the Materials Project", "solid SrO from the Materials Project"]}, "unpaired_electrons": {"+1": null, "0": 1, "-1": 0}, "capture_of_a_carrier": {"charge_before": 0, "captures": "electron", "zero_phonon_line_eV": 3.37, "relaxation_energy_eV": null, "mean_phonon_energy_meV": null, "huang_rhys_factor": null, "classical_barrier_to_nonradiative_capture_eV": null, "emission_peak_if_radiative_eV": null, "emission_width_at_300_K_eV": null}}, "ground_state": {"method": "r²SCAN", "program": "our DFT code", "energy_above_hull_meV_per_atom": 0, "magnetic_order": "none"}, "notes_on_the_results": {"notes": ["Charges from +1 to −1 were calculated, in a supercell of 108 atoms whose images lie 11.7 Å apart. There, at one mean-value k-point, away from Γ, VASP relaxed 13 defect structures with PBEsol, and then, with r²SCAN, the best at each charge that the defect held. A relaxation stops, often at its first step in the second functional, once it is predicted to gain under 4 meV more in the first or 8 meV in the second, and that gain is counted. One that runs out of steps may have up to 50 meV left. The size correction (after Kumagai and Oba) uses a static permittivity of 13.2 to 18.2 by axis. Of three sites it is on the one that is lowest at a charge of −1, by 0.10 and 0.41 eV in PBEsol. Its other charges were started only there, and on another site its levels may differ. Of the eight sites that O has, only three were calculated.", "Aligned by the mean electrostatic potential, HSE06's valence-band top lies 0.77 eV below r²SCAN's, and its conduction-band bottom 0.20 eV above r²SCAN's, whose gap is 4.81 eV with the supercell's settings. Unless it is said below, a deep level stays put while those edges move, so its depth changes by that edge's shift.", "The formation energies and levels are from single points in our DFT code with r²SCAN, at the same k-point, on the structures that VASP relaxed: the perfect cell's and the defect's at charges of +1, 0 and −1. The elements' energies are our DFT code's too, as the chemical potentials are. The structures, the spins, the orbitals that decide which states count and the relaxation that follows a capture are VASP's. So are r²SCAN's own gap and band edges above, and the energy by which the perfect crystal traps a carrier, which therefore compares only roughly with the energies here.", "At a charge of −1, it has 1 Al at 1.81 Å, 1 Sc at 2.01 Å and 3 Sr at 2.65 to 2.68 Å, where O had 1 Al at 1.78 Å, 1 Sc at 2.08 Å and 3 Sr at 2.67 to 2.72 Å. At a charge of 0, with one unpaired electron and 75% of the atoms' spin on one N, it has 1 Al at 1.85 Å, 1 Sc at 2.15 Å and 2 Sr at 2.72 Å, where O had 1 Al at 1.78 Å, 1 Sc at 2.08 Å and 2 Sr at 2.67 to 2.72 Å. At a charge of +1, with two unpaired electrons and 69% of the atoms' spin on one N, it has 1 Al at 1.90 Å, 1 Sc at 2.25 Å and 2 Sr at 2.73 to 2.81 Å, where O had 1 Al at 1.78 Å, 1 Sc at 2.08 Å and 2 Sr at 2.68 Å.", "At a charge of 0 the defect can capture an electron from the conduction-band bottom, which frees 3.37 eV. The energy that the atoms then give to phonons is too sensitive to the small forces that were left on the initial structure, so it isn't given, and nor is what follows from it. Any error in HSE06's gap passes into these energies. The electron is taken from its band's edge, though by this method it first traps itself in this crystal, by perhaps 0.50 eV, which would lower the zero-phonon line by as much.", "N₂ and O₂ are taken as no richer than at 1000 K and 1 bar, and all else is at 0 K. With the Fermi level less than 1.13 eV below the conduction-band bottom its energy is below zero, so it would form until it had pushed the Fermi level back.", "With two or more holes, this defect may have a lower structure than the search found, since the atoms around it can then bond or move in more ways than were tried. So the values that this is likeliest to change aren't given, and the others are for the structures that were found."]}, "run_times": {"this_property": ["Our DFT code, r²SCAN single point (27 atoms, 24 k-points): 25 s on 4 vCPUs (Intel Xeon).", "Our DFT code, HSE06 single point with band energies (27 atoms, 15 k-points, bands at 2 k-points): 97 s on 16 vCPUs (Intel Xeon).", "Our DFT code, r²SCAN single point with band energies (27 atoms, 50 k-points, bands at 4 k-points): 13 s on 16 vCPUs (Intel Xeon).", "Our DFT code, r²SCAN DFPT Γ-point phonons, permittivity and Born charges with their ground state (27 atoms, 24 k-points, further k-points of its own for the field's response): 82 s on 16 vCPUs (Intel Xeon).", "pydefect, finite-size charge corrections, 14 runs: 2 to 3 s each on 4 vCPUs (Intel Xeon), summing to 32 s.", "Our DFT code, r²SCAN single point, 4 runs (108 atoms, 1 k-point): from 57 s (charged cell) to 1.8 min (spin-polarised, charged cell) on 4 vCPUs (Intel Xeon), summing to 5.5 min.", "Its runs, timed or not, include those on the perfect crystal, and any on an element, but not those behind its hull of competing phases."]}}